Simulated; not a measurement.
{"formula": "Sm2Si2O7", "space_group": "P-1", "property": "band gap under pressure", "method": {"name": "r²SCAN, from cells of slightly less and more volume with the shape and atoms relaxed, at 0 K", "program": "our DFT code", "known_error": "In our tests of r²SCAN on nine mostly stiff crystals without moments, the gap's dE/d ln V was on average 1.0 eV from the measured one and its dE/dP 7 meV per GPa, though a soft crystal's error per GPa can be many times that; none of those tests used our PAW files with 4f in the core."}, "notes": ["The remaining notes are on the crystal's structure and ground state.", "Sm is calculated as trivalent, with its 4f electrons held in the core, so their moment and levels are left out. Its PAW file is pslibrary's, regenerated with an added f projector that was set by agreement with VASP.", "Sm's empty 4f level may really lie below the conduction band, and narrow the gap.", "The gap in r²SCAN is usually too narrow, unless a real 4f level lies inside it."], "caution": "Some of these results are doubtful; see the notes after them.", "values": {"gap_slope_with_pressure_meV_per_GPa": null, "gap_slope_with_log_volume_eV": null, "least_direct_gap_slope_with_log_volume_eV": null, "hydrostatic_bulk_modulus_GPa": null}, "structure": {"cell": {"a": 5.401, "b": 8.553, "c": 12.894, "alpha": 90.55, "beta": 91.38, "gamma": 92.45}, "sites": [["Sm", "2i", 0.2292, 0.3234, 0.268], ["Sm", "2i", 0.2366, 0.7963, 0.2362], ["Sm", "2i", 0.246, 0.9026, 0.9076], ["Sm", "2i", 0.2594, 0.3958, 0.5865], ["Si", "2i", 0.2098, 0.2554, 0.9808], ["Si", "2i", 0.2167, 0.0052, 0.6787], ["Si", "2i", 0.2895, 0.5027, 0.8201], ["Si", "2i", 0.2923, 0.7464, 0.5268], ["O", "2i", 0.0066, 0.088, 0.263], ["O", "2i", 0.0079, 0.8546, 0.0811], ["O", "2i", 0.0354, 0.6489, 0.5525], ["O", "2i", 0.0384, 0.4705, 0.7469], ["O", "2i", 0.1122, 0.2672, 0.0974], ["O", "2i", 0.1114, 0.1761, 0.6593], ["O", "2i", 0.2422, 0.4305, 0.9338], ["O", "2i", 0.2918, 0.9238, 0.5704], ["O", "2i", 0.365, 0.7407, 0.4066], ["O", "2i", 0.3814, 0.6848, 0.8206], ["O", "2i", 0.4536, 0.0121, 0.7595], ["O", "2i", 0.4565, 0.1562, 0.9687], ["O", "2i", 0.4881, 0.3577, 0.4192], ["O", "2i", 0.4893, 0.5826, 0.2392]], "relaxed_in": "r²SCAN", "starting_structure": "a calculated one from the Materials Project"}, "ground_state": {"method": "r²SCAN", "program": "our DFT code", "energy_above_hull_meV_per_atom": 0, "band_gap_eV": 5.81, "magnetic_order_without_4f_moments": "none"}, "notes_on_the_results": {"notes": ["Under pressure the structure rearranges, with atoms moving by up to 0.13 Å, so the numbers that follow may be far off, and don't count as results. With 2% less and more volume (steps of 0.02 in ln V), and the shape and atoms relaxed, the pressure changes by +1.73 and −1.68 GPa, which is a bulk modulus of 85.3 GPa. Each 1% of volume changes a by 0.41%, b by 0.20% and c by 0.42%, and the angles too. The r²SCAN gap changes by +73 meV when squeezed and by −100 meV when stretched. Those make no single slope. The squeezed side alone gives a dE/d ln V of −3.63 eV and the stretched side −5.00, and neither counts as a result. The least direct gap changes by +83 meV when squeezed and by −116 meV when stretched. Those make no single slope. The squeezed side alone gives a dE/d ln V of −4.16 eV and the stretched side −5.81, and neither counts as a result."]}, "run_times": {"this_property": ["Our DFT code, r²SCAN relaxation in a fixed cell, 11 runs (44 atoms, 60 k-points): from 36 s (5 steps) to 2.4 min (6 steps) on 16 vCPUs, summing to 17 min.", "Our DFT code, r²SCAN single point with band energies, 3 runs (44 atoms, 18 k-points, bands at 45 k-points): 11 to 22 s each on 16 vCPUs, summing to 54 s.", "Together these used 4.8 vCPU-hours."]}}